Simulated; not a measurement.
{"formula": "HfTiS4", "space_group": "C2/m", "property": "dielectric response", "method": {"name": "r²SCAN perturbation theory for the field, and r²SCAN+rVV10 finite displacements for the vibrations, at 0 K", "program": "dft", "known_error": "In our tests against measurements, in r²SCAN, electronic permittivities over 5, in transition metals' compounds, were typically 16% too high (12 crystals), and static ones over 40 were from 6 to 130% too high, the largest worst (8, mostly measured at room temperature)."}, "notes": ["In our tests on crystals that have gaps under 1.5 eV and no Pb or Bi, the electronic permittivity was up to 40% off.", "The indices and the reflectance, at normal incidence, hold well below the gap and above the vibrations, and the polarisability is by Clausius and Mossotti's relation. A single permittivity is a mean over directions, and the single index and the reflectance follow from the mean electronic permittivity. The principal indices are listed lowest first, and the birefringence is their spread.", "Tensors have x along a and y in the plane of a and b, and a Born tensor is that of the atom at its site's listed position, with a row for each direction of the field. An element's sites are numbered in the structure's order.", "The listed frequencies are harmonic, at Γ and transverse, with each degenerate set given once. Stability away from Γ wasn't calculated.", "The values leave out spin–orbit coupling."], "caution": "Some of these results are doubtful; see the notes after them.", "values": {"static_permittivity": 204, "electronic_permittivity": 10.8, "ionic_permittivity": 193, "refractive_index": 3.29, "principal_refractive_indices": [2.48, 3.605, 3.643], "birefringence": 1.163, "reflectance_below_the_gap": 0.285, "electronic_polarisability_Å3_per_formula_unit": 22.9, "static_permittivity_tensor": [[22.3, 0, -28.0], [0, 531, 0], [-28.0, 0, 58.3]], "electronic_permittivity_tensor": [[7.7, 0, -2.86], [0, 13.3, 0], [-2.86, 0, 11.4]], "born_charges_e": [{"site": "Hf", "mean": 5.13, "tensor": [[2.59, 0, -2.33], [0, 6.2, 0], [-2.03, 0, 6.61]]}, {"site": "Ti", "mean": 5.81, "tensor": [[3.57, 0, -2.07], [0, 8.31, 0], [-2.3, 0, 5.55]]}, {"site": "S1", "mean": -2.83, "tensor": [[-1.4, 0, 0.92], [0, -4.13, 0], [0.97, 0, -2.97]]}, {"site": "S2", "mean": -2.63, "tensor": [[-1.67, 0, 1.28], [0, -3.12, 0], [1.19, 0, -3.11]]}], "infrared_active_frequencies_cm-1": [39, 73, 122, 129, 200, 215, 282, 328, 343], "permittivity_that_each_adds": [162, 2.25, 9.34, 15.2, 2.53, 1.0, 0.18, 0.1, 0.23], "other_optical_frequencies_cm-1": [230, 249, 271, 292, 324, 353], "highest_polar_longitudinal_frequency_cm-1": 363}, "structure": {"cell": {"a": 13.117, "b": 3.528, "c": 6.107, "beta": 117.63}, "sites": [["Hf", "2a", 0, 0, 0], ["Ti", "2d", 0, 0.5, 0.5], ["S", "4i", 0.1209, 0, 0.7768], ["S", "4i", 0.3764, 0, 0.6996]], "relaxed_in": "r²SCAN+rVV10", "starting_structure": "a calculated one from the Alexandria database"}, "ground_state": {"method": "r²SCAN+rVV10", "program": "dft", "energy_above_hull_meV_per_atom": 18, "magnetic_order": "none"}, "notes_on_the_results": {"notes": ["Light that passes straight through the layers has indices of 3.605 and 3.643, which differ by 0.039. The least direct gap is only 0.58 eV in r²SCAN+rVV10, whose gaps are usually too narrow, so the electronic permittivity and the figures that grow with it may be too large. In our tests r²SCAN's ε∞ was 7% above measurement in GaAs, but 29% in Cu₂O, whose band edge has d states.", "For a field straight across the layers the static permittivity is 7.07. Of the 193 that the ions add to the mean permittivity, 162 comes from the vibration at 39 cm⁻¹ (kinetic energy 82% Ti and 13% S). The polar vibrations' mean frequency, weighted by what each adds and taken over inverse squares, is 42 cm⁻¹.", "The lowest optical vibration's kinetic energy is 82% Ti and 13% S, and the highest one's 100% S.", "The structure's symmetry forbids piezoelectricity.", "The remaining notes are on the crystal's structure and ground state.", "At its size, the gap in r²SCAN+rVV10 is typically 20 to 40% too narrow, by our tests, and can be under half the real one."]}, "run_times": {"this_property": ["r²SCAN+rVV10 finite-difference Γ-point phonons with their ground state, 2 runs (6 atoms): 47 s (288 k-points) and 2.4 min (1,296 k-points) on 16 vCPUs (AMD EPYC).", "r²SCAN DFPT permittivity and Born charges with their ground state (6 atoms, 288 k-points, 1,296-point k-mesh for the density and further k-points of its own for the field's response): 64 s on 16 vCPUs (AMD EPYC).", "Together these used 69 vCPU-minutes."]}}